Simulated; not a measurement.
{"formula": "K2AsP2", "space_group": "Fmmm", "property": "electric field gradients and quadrupole couplings", "method": {"name": "r²SCAN+rVV10", "program": "dft", "known_error": "In our tests on 74 crystals, 83 quadrupole couplings of various elements lay typically 10% from the measured ones, and within 25% four times in five, though small ones can be far off."}, "notes": ["The gradients are for atoms at rest. Vzz is the tensor's principal value of largest size. A coupling is the size of eQVzz/h, for the isotope's tabulated quadrupole moment Q (Stone, IAEA, INDC(NDS)-0833, 2021). A site's number counts its element's sites in the structure's order."], "caution": "Some of these results are doubtful; see the notes after them.", "values": {"sites": {"K1": {"Vzz_1e21_V_per_m2": 0.9, "asymmetry": 0.63, "isotope": "39K", "quadrupole_coupling_size_MHz": 1.32, "highest_NQR_line_MHz": 0.702}, "K2": {"Vzz_1e21_V_per_m2": 1.22, "asymmetry": 0.49, "isotope": "39K", "quadrupole_coupling_size_MHz": 1.78, "highest_NQR_line_MHz": 0.927}, "As": {"Vzz_1e21_V_per_m2": -19.0, "asymmetry": 0.66, "Vzz_axis": "along b", "isotope": "75As", "quadrupole_coupling_size_MHz": 143, "highest_NQR_line_MHz": 76.6}, "P": {"Vzz_1e21_V_per_m2": -7.02, "asymmetry": 0.94}}}, "structure": {"cell": {"a": 8.694, "b": 9.416, "c": 14.147}, "sites": [["K", "8f", 0.25, 0.25, 0.25], ["K", "8h", 0, 0.2299, 0], ["As", "8i", 0, 0, 0.3406], ["P", "16n", 0.2247, 0, 0.4241]], "relaxed_in": "r²SCAN+rVV10", "starting_structure": "a calculated one from the Open Quantum Materials Database"}, "ground_state": {"method": "r²SCAN+rVV10", "program": "dft", "energy_above_hull_meV_per_atom": 15, "magnetic_order": "none"}, "notes_on_the_results": {"notes": ["By Löwdin's projections, As's p orbital along the axis of Vzz holds 1.57 electrons, and the two across it 1.08 each on average. These counts move charge from anions to cations, so they compare only between sites with like neighbours, and to about 0.03 electron. In our tests such counts followed large changes of a gradient, but not always those of about 10%.", "Where the asymmetry is near 1, Vzz's sign and axis say little.", "The remaining notes are on the crystal's structure and ground state.", "At its size, the gap in r²SCAN+rVV10 is typically 20 to 40% too narrow, by our tests, and can be under half the real one."]}, "run_times": {"this_property": ["r²SCAN+rVV10 single point with electric field gradients (10 atoms, 147 k-points): 23 s on 4 vCPUs (Intel Xeon).", "r²SCAN+rVV10 single point (10 atoms, 147 k-points): 25 s on 4 vCPUs (Intel Xeon).", "Together these used 3.2 vCPU-minutes."]}}